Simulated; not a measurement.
{"material": "amorphous SiO₂/largely crystalline HfO₂ with an oxide layer of 75% B and 25% Li", "family": "dipole layers between amorphous silica and largely crystalline hafnia", "design": {"dopant": "Li", "codopant": "B", "share": 75}, "added_cations_1e14_per_cm2": {"B": 5.44, "Li": 1.81}, "method": "Learned potentials made this structure. NEP89 quenched the two films, and PET-MAD relaxed them, and then, with every mass set to 25 u, melted the middle of the stack at 5000 K, held it at 3200 K for 4.5 ps, cooled it to 1400 K in 9 ps and then to 100 K, and relaxed it. r²SCAN at 500 eV (PAW, Γ point, dipole correction) then relaxed it for up to 12 steps, towards 0.12 eV/Å. Atoms tagged 0 stayed where the potentials put them, and those tagged 2 moved as one body. The undoped stacks' and crystalline oxides' values were calculated beforehand in the DFT code, with the same PAW files. A threshold shift is the vacuum step of a blank, which is the same stack with a layer of HfO₂, less this stack's.", "check_against_measurements": "This method missed its check: for six elements, differences between mean shifts were 0.32 V off, where 0.25 was allowed and predicting no change gives 0.44. That supports a large change's direction, and not its size. The other quantities are unchecked. No measured shift was compared for B. No measured shift was compared for Li.", "limits": "There is no silicon channel, gate metal or fixed charge, and the layer was put at the interface by hand. The potentials have no explicit long-range electrostatics. PET-MAD's energies favour large dipoles more than r²SCAN's do, so it probably exaggerates differences between layers. The slab's free faces can set its gap. The melt's height is fixed by an assumed volume for each oxide, which the added thickness mostly repeats.", "note": "This is one small glass. Its step scatters from glass to glass by 0.6 to 1.2 V, depending on the layer, so only the mean of many is a prediction. A state's shares are as the DFT code divides it among the atoms, and another division would give other shares.", "zero_of_the_shifts": "The blank only adds HfO₂ to HfO₂, which should shift nothing, yet its vacuum step lies 0.26 ± 0.05 V from that of the stack with no layer, for an unknown cause. So the zero of these shifts is unsure by about that much, and those from the blank were mostly more negative than the measured ones.", "threshold_shift_of_all_cells_V": {"mean": -0.619, "standard_error": 0.096, "cells": 128, "mean_from_the_stack_with_no_layer": -0.355}, "r2SCAN": {"vacuum_step_hafnia_less_silica_eV": -1.857, "slab_gap_eV": 3.755, "highest_filled_state_shares": {"O": 0.94, "Si": 0.0, "Hf": 0.03, "B": 0.03, "Li": 0.0}, "lowest_empty_state_shares": {"O": 0.41, "Si": 0.0, "Hf": 0.59, "B": 0.0, "Li": 0.0}, "threshold_shift_V": -0.143, "largest_force_left_eV_per_angstrom": 0.113, "dopants": {"B": {"effective_coordination_number": 2.98, "oxygen_bond_angstrom": 1.371, "share_of_its_oxygens_on_Si": 0.21, "share_of_its_oxygens_on_Hf": 0.5}, "Li": {"effective_coordination_number": 3.26, "oxygen_bond_angstrom": 1.969, "share_of_its_oxygens_on_Si": 0.0, "share_of_its_oxygens_on_Hf": 0.86}}, "Si_O_Si_bridges": 46, "oxygens_on_one_Si": 4, "O_O_bonds": 0}, "HSE06_on_that_structure": {"vacuum_step_hafnia_less_silica_eV": -2.001, "slab_gap_eV": 4.896}, "structure_from_the_learned_potentials": {"cell_angstrom": [10.5, 10.5, 28.0], "elements": "O O O O Si O O Si O O O Si O O Si O O Si O O O O O O O O O O Si O Si O Si O O Si O Si O O O O Si O Si O O Si O O Si Si Si O O Si O O O O O Si Si O Si Si O Si Si Si O O O O O O O O O O O Hf Hf O Hf Hf O O O O O O O O O O O O O Hf O Hf O Hf O O O Hf O O O O Hf O O O O O Hf O Hf O Hf Hf Hf Hf Hf Hf Hf Hf O O O Hf Hf O O Hf O O O Hf O Hf B O O O O B B O B O O O O B Li O B Li", "tags": "101111010100111100110011010010011000100010010101010101110000000101001001112111112221212111222121222222121211122211112212112111112122122222221112111111111111111111", "positions_angstrom": [[1.271, 2.126, 9.503], [8.316, 8.392, 5.278], [4.82, 8.156, 13.964], [2.227, 0.862, 11.556], [1.765, 2.334, 11.031], [9.224, 4.673, 12.333], [6.318, 6.711, 5.1], [4.37, 3.63, 10.28], [1.421, 1.264, 5.354], [6.691, 0.632, 10.254], [6.534, 1.057, 5.778], [5.37, 5.598, 5.791], [4.531, 9.724, 10.119], [4.212, 4.815, 9.187], [9.384, 9.224, 12.745], [0.496, 2.889, 11.842], [9.181, 1.003, 5.42], [1.27, 0.757, 8.65], [8.165, 10.176, 12.301], [8.469, 2.163, 11.573], [0.269, 9.429, 5.554], [5.67, 9.144, 5.586], [9.068, 7.737, 12.114], [3.439, 7.475, 8.97], [2.613, 5.385, 7.394], [7.067, 6.464, 11.015], [7.86, 4.992, 7.956], [8.038, 2.604, 7.136], [5.682, 5.979, 11.677], [3.978, 0.631, 5.554], [2.709, 4.539, 6.01], [9.316, 6.299, 9.773], [3.836, 8.262, 10.35], [3.137, 3.019, 6.307], [5.168, 0.045, 7.852], [8.206, 8.943, 8.178], [1.115, 9.996, 9.623], [0.126, 0.5, 5.937], [1.202, 4.577, 5.418], [2.591, 0.856, 7.724], [2.99, 3.38, 11.105], [9.595, 8.329, 7.6], [6.825, 8.054, 5.861], [4.626, 7.121, 11.187], [2.78, 1.459, 6.223], [4.727, 2.117, 9.663], [8.992, 4.563, 5.616], [8.409, 7.279, 10.667], [10.44, 6.802, 5.626], [6.282, 1.385, 12.8], [10.389, 5.257, 6.099], [1.559, 9.92, 11.202], [3.793, 6.082, 8.235], [0.288, 9.72, 12.15], [9.42, 3.726, 9.818], [7.394, 0.978, 11.697], [3.939, 5.173, 5.122], [8.042, 10.459, 7.613], [7.034, 8.044, 7.49], [0.086, 0.824, 7.549], [4.993, 6.322, 7.192], [9.786, 8.22, 5.984], [7.77, 4.099, 6.606], [8.158, 8.648, 9.777], [9.235, 4.966, 8.825], [5.263, 0.539, 9.442], [6.305, 4.276, 5.948], [5.329, 0.082, 6.229], [9.502, 3.387, 11.408], [7.97, 1.132, 6.501], [10.423, 5.112, 7.733], [2.529, 8.632, 11.235], [2.938, 6.56, 15.753], [9.677, 3.532, 19.373], [5.718, 7.041, 22.846], [9.211, 5.101, 17.224], [4.915, 3.546, 19.271], [7.588, 2.084, 17.713], [1.438, 6.778, 18.296], [2.424, 7.881, 13.868], [8.481, 1.789, 21.084], [1.761, 8.786, 22.472], [4.347, 0.038, 21.373], [9.905, 1.733, 16.941], [9.594, 3.54, 21.373], [3.142, 7.448, 17.477], [5.759, 5.284, 20.89], [2.102, 9.132, 17.808], [9.526, 9.278, 14.382], [5.738, 6.047, 13.301], [8.16, 7.036, 22.899], [2.908, 0.037, 22.897], [3.232, 5.288, 21.085], [1.206, 3.769, 17.822], [0.467, 7.039, 22.844], [4.862, 1.646, 17.228], [5.718, 3.537, 22.848], [0.51, 8.786, 20.888], [2.909, 3.537, 22.9], [1.76, 5.287, 22.472], [8.159, 0.037, 22.897], [7.013, 8.786, 22.474], [9.235, 7.19, 15.425], [1.761, 1.785, 22.473], [6.65, 4.638, 17.237], [0.509, 5.288, 20.886], [9.936, 10.482, 19.085], [8.533, 0.244, 17.565], [6.89, 7.027, 18.407], [3.231, 1.788, 21.084], [8.483, 8.786, 21.084], [8.48, 5.288, 21.083], [9.697, 5.298, 14.143], [9.969, 3.576, 14.993], [3.489, 9.981, 13.547], [9.657, 7.102, 19.256], [8.159, 3.539, 22.9], [5.759, 1.779, 20.891], [0.086, 5.214, 18.625], [0.508, 1.778, 20.889], [3.451, 0.305, 17.443], [4.666, 10.498, 19.24], [7.011, 1.785, 22.475], [6.088, 8.952, 18.604], [0.345, 8.599, 18.666], [5.733, 5.323, 18.832], [0.453, 2.075, 18.658], [7.675, 6.352, 16.562], [4.346, 3.538, 21.377], [5.922, 1.766, 18.792], [2.909, 7.037, 22.898], [5.759, 8.785, 20.89], [9.892, 9.07, 16.779], [9.597, 0.038, 21.371], [7.012, 5.287, 22.475], [3.231, 8.787, 21.083], [0.468, 3.539, 22.842], [4.346, 7.039, 21.374], [5.719, 0.038, 22.846], [0.468, 0.038, 22.844], [3.026, 0.656, 15.505], [8.265, 3.294, 16.125], [7.229, 0.034, 19.131], [9.597, 7.038, 21.371], [6.292, 1.363, 14.186], [5.29, 0.568, 14.756], [4.331, 6.779, 19.002], [7.873, 5.0, 15.001], [2.173, 1.249, 18.512], [2.134, 6.769, 14.644], [5.547, 7.011, 14.241], [4.595, 8.921, 17.163], [3.922, 0.31, 14.566], [5.395, 4.405, 11.314], [1.071, 6.006, 14.345], [6.149, 7.058, 15.446], [7.236, 9.338, 16.918], [3.55, 8.634, 13.761], [5.865, 9.113, 15.603], [7.22, 2.011, 14.942], [9.576, 8.511, 15.525], [0.876, 3.033, 16.03]]}, "structure_after_r2SCAN": {"cell_angstrom": [10.5, 10.5, 28.0], "elements": "O O O O Si O O Si O O O Si O O Si O O Si O O O O O O O O O O Si O Si O Si O O Si O Si O O O O Si O Si O O Si O O Si Si Si O O Si O O O O O Si Si O Si Si O Si Si Si O O O O O O O O O O O Hf Hf O Hf Hf O O O O O O O O O O O O O Hf O Hf O Hf O O O Hf O O O O Hf O O O O O Hf O Hf O Hf Hf Hf Hf Hf Hf Hf Hf O O O Hf Hf O O Hf O O O Hf O Hf B O O O O B B O B O O O O B Li O B Li", "tags": "101111010100111100110011010010011000100010010101010101110000000101001001112111112221212111222121222222121211122211112212112111112122122222221112111111111111111111", "positions_angstrom": [[1.28, 2.124, 9.503], [8.316, 8.392, 5.278], [4.572, 7.894, 13.992], [2.119, 0.842, 11.612], [1.71, 2.32, 11.047], [8.975, 4.54, 12.284], [6.318, 6.711, 5.1], [4.321, 3.601, 10.268], [1.421, 1.264, 5.354], [6.657, 0.552, 10.202], [6.534, 1.057, 5.778], [5.37, 5.598, 5.791], [4.442, 9.73, 10.112], [4.163, 4.805, 9.192], [9.289, 9.125, 12.723], [0.414, 2.896, 11.81], [9.181, 1.003, 5.42], [1.27, 0.757, 8.65], [8.061, 10.093, 12.331], [8.412, 2.035, 11.519], [0.269, 9.429, 5.554], [5.67, 9.144, 5.586], [8.974, 7.66, 12.077], [3.425, 7.48, 8.938], [2.613, 5.385, 7.394], [6.991, 6.446, 10.858], [7.86, 4.992, 7.956], [8.038, 2.604, 7.136], [5.644, 5.956, 11.583], [3.978, 0.631, 5.554], [2.709, 4.539, 6.01], [9.327, 6.281, 9.778], [3.772, 8.256, 10.329], [3.137, 3.019, 6.307], [5.168, 0.045, 7.852], [8.206, 8.943, 8.178], [1.061, 10.015, 9.633], [0.126, 0.5, 5.937], [1.202, 4.577, 5.418], [2.591, 0.856, 7.724], [2.959, 3.344, 11.129], [9.595, 8.329, 7.6], [6.825, 8.054, 5.861], [4.565, 7.118, 11.178], [2.78, 1.459, 6.223], [4.692, 2.096, 9.655], [8.992, 4.563, 5.616], [8.363, 7.248, 10.618], [10.44, 6.802, 5.626], [6.11, 1.259, 12.68], [10.389, 5.257, 6.099], [1.477, 9.89, 11.217], [3.793, 6.082, 8.235], [0.187, 9.655, 12.139], [9.366, 3.685, 9.779], [7.313, 0.875, 11.662], [3.939, 5.173, 5.122], [8.042, 10.459, 7.613], [7.034, 8.044, 7.49], [0.086, 0.824, 7.549], [4.993, 6.322, 7.192], [9.786, 8.22, 5.984], [7.77, 4.099, 6.606], [8.157, 8.642, 9.769], [9.235, 4.966, 8.825], [5.215, 0.519, 9.432], [6.305, 4.276, 5.948], [5.329, 0.082, 6.229], [9.394, 3.3, 11.355], [7.97, 1.132, 6.501], [10.423, 5.112, 7.733], [2.435, 8.591, 11.171], [2.618, 6.241, 15.65], [9.312, 3.204, 19.233], [5.325, 6.688, 22.715], [9.001, 4.834, 17.051], [4.524, 3.206, 19.133], [7.212, 1.731, 17.633], [1.142, 6.435, 18.288], [2.247, 7.388, 13.61], [8.088, 1.436, 20.952], [1.368, 8.433, 22.341], [3.954, -0.315, 21.242], [9.525, 1.373, 16.837], [9.202, 3.186, 21.242], [2.786, 7.112, 17.369], [5.366, 4.931, 20.759], [1.707, 8.761, 17.598], [9.404, 9.058, 14.353], [5.763, 5.985, 13.198], [7.767, 6.682, 22.767], [2.515, -0.316, 22.766], [2.839, 4.935, 20.954], [0.882, 3.378, 17.711], [0.074, 6.686, 22.713], [4.488, 1.279, 17.089], [5.325, 3.184, 22.717], [0.117, 8.432, 20.756], [2.516, 3.184, 22.769], [1.367, 4.934, 22.341], [7.766, -0.316, 22.765], [6.62, 8.433, 22.342], [8.861, 6.93, 15.262], [1.368, 1.432, 22.341], [6.43, 4.298, 17.223], [0.116, 4.935, 20.755], [9.542, 10.131, 18.988], [8.141, -0.104, 17.475], [6.541, 6.68, 18.369], [2.838, 1.436, 20.953], [8.09, 8.434, 20.952], [8.087, 4.935, 20.951], [9.379, 5.001, 14.144], [9.635, 3.227, 14.896], [3.119, 9.601, 13.478], [9.298, 6.748, 19.111], [7.766, 3.186, 22.769], [5.366, 1.426, 20.759], [-0.196, 4.854, 18.51], [0.115, 1.425, 20.757], [3.065, -0.056, 17.297], [4.261, 10.15, 19.113], [6.618, 1.432, 22.343], [5.702, 8.588, 18.507], [-0.009, 8.251, 18.562], [5.369, 4.978, 18.719], [0.075, 1.713, 18.54], [7.406, 6.053, 16.543], [3.953, 3.185, 21.245], [5.523, 1.418, 18.66], [2.516, 6.684, 22.767], [5.366, 8.432, 20.759], [9.522, 8.703, 16.723], [9.204, -0.315, 21.24], [6.618, 4.934, 22.343], [2.838, 8.434, 20.952], [0.075, 3.186, 22.711], [3.954, 6.686, 21.242], [5.326, -0.315, 22.715], [0.074, -0.316, 22.713], [2.673, 0.373, 15.363], [7.941, 2.952, 16.048], [6.827, -0.325, 19.022], [9.204, 6.685, 21.24], [5.992, 1.12, 14.052], [4.918, 0.355, 14.51], [3.99, 6.477, 18.902], [7.541, 4.678, 14.98], [1.765, 0.827, 18.388], [1.863, 6.399, 14.498], [5.359, 6.774, 14.217], [4.226, 8.592, 17.049], [3.567, 0.021, 14.419], [5.368, 4.372, 11.268], [0.753, 5.684, 14.272], [5.814, 6.701, 15.481], [6.881, 8.946, 16.831], [3.294, 8.261, 13.656], [5.492, 8.779, 15.562], [6.912, 1.651, 14.902], [9.282, 8.22, 15.43], [0.566, 2.595, 15.861]]}, "run_times": ["melt and quench of 2 cells with the learned potential PET-MAD, 64 runs (162 atoms): 2,270 to 5,914 s each on 4 vCPUs (AMD EPYC, Intel Xeon).", "r²SCAN relaxation, 128 runs (162 atoms): 100 to 643 s each on 16 vCPUs (AMD EPYC, Intel Xeon).", "HSE06 single point, 4 runs (162 atoms): 391 to 588 s each on 16 vCPUs (AMD EPYC)."]}